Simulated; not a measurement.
{"formula": "Li4Y3NpSe8", "space_group": "R-3m", "property": "band gap", "method": {"name": "HSE06, without phonons or spin–orbit coupling", "program": "dft", "known_error": "We have no test on such magnets, and in our tests on four magnetic dioxides of actinides HSE06 missed the measured gap by 0.3 eV on average."}, "notes": ["Spin–orbit coupling, which is left out, splits a partly filled f shell, and may change this gap markedly.", "The remaining notes are on the crystal's structure and ground state.", "A partly filled 5f shell has several states in r²SCAN, and a calculation can end in one that is up to 0.1 eV per atom above the lowest, with another gap and another ranking of the magnetic orders.", "The ground state's moments on neptunium are the spins alone, without the orbital moments that spin–orbit coupling brings. The real moments on neptunium, and their order, may be quite different, or they may vanish.", "r²SCAN puts the filled 5f levels of neptunium too high and the empty ones too low, so the real gap may be much wider than r²SCAN's.", "r²SCAN can choose the wrong magnetic order, or give one to a crystal that really has none."], "caution": "The crystal's structure or ground state is in some doubt; see the notes after the results.", "structure": {"cell": {"a": 8.195, "c": 19.463}, "sites": [["Li", "3a", 0, 0, 0], ["Li", "9e", 0.5, 0, 0], ["Y", "9d", 0.5, 0, 0.5], ["Np", "3b", 0, 0, 0.5], ["Se", "6c", 0, 0, 0.2504], ["Se", "18h", 0.1635, 0.8365, 0.0822]], "relaxed_in": "r²SCAN", "starting_structure": "a calculated one from the Alexandria database"}, "values": {"band_gap_eV": 1.8, "gap_type": null, "least_direct_gap_eV": null, "band_gap_with_spin_orbit_eV": null}, "ground_state": {"method": "r²SCAN", "program": "dft", "energy_above_hull_meV_per_atom": 6, "band_gap_eV": 1.02, "band_gap_with_spin_orbit_eV": 0.75, "magnetic_order": "antiferromagnetic", "kind_of_order_is_decided_in_this_method": false}, "notes_on_the_results": {"notes": ["Whether the gap is direct is left open, since the calculated cell, of 32 atoms, is nearly 8 copies of a smaller one, whose bands it folds together.", "HSE06 with spin–orbit coupling isn't set up here for magnets. The change that the coupling makes in r²SCAN would leave a gap of 1.53 eV, but what it does to this partly filled shell there needn't hold in HSE06.", "The remaining notes are on the crystal's structure and ground state.", "The ground state's band edges weren't searched for again with spin–orbit coupling, so its gap with that may be too wide.", "A run with spin–orbit coupling can settle in several states, so it was started both afresh and from the saved density of a run without the coupling. The start from the density gives the values with the coupling, since it ended 84 meV per Np atom below the fresh start, which had a gap of 0.48 eV. These starts can't rule out a still lower state. Each run that read the density was on the DFT code, and its time includes a repeat of the run that saved it.", "The magnetic order is undecided, since the states that were compared may fill their orbitals differently."]}, "run_times": {"this_property": ["HSE06 single point with band energies, 2 runs (32 atoms, 15 k-points, bands at 5 k-points, spin-polarised): 21 to 25 min each on 32 vCPUs (Intel Xeon).", "PBEsol+U single point, 2 runs (32 atoms, 4 k-points, spin-polarised): 28 to 84 s each on 4 vCPUs (Intel Xeon).", "PBEsol+U search for the lowest filling of the orbitals (32 atoms, 4 k-points, spin-polarised, light settings): 5.9 min on 4 vCPUs (Intel Xeon).", "Together these used 25 vCPU-hours."]}}